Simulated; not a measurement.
{"formula": "AgCd2AlTe4", "space_group": "I-42m", "property": "point defect", "of": {"defect": "Cd on Al's site"}, "method": {"name": "r²SCAN+rVV10 supercell at one k-point, searched from several starting structures in PBEsol, corrected for its size, and set against HSE06's band edges", "program": "VASP 6.6.1, with our DFT code for the band edges and the permittivity, and pydefect 0.10.1 for the correction", "known_error": "This sort of defect wasn't checked systematically, but donors' levels deeper than 0.1 eV were 0.4 eV from measured ones on average, and anion vacancies' 0.6 eV; formation energies were 0.5 eV off for Schottky and Frenkel pairs, nearly all in halides, and a like calculation of neutral oxygen vacancies was 0.8 eV off."}, "notes": ["Charges from +3 to −1 were calculated, in a supercell of 48 atoms whose images lie 11.9 Å apart. There, at one mean-value k-point, away from Γ, VASP relaxed twelve defect structures with PBEsol, and then, with r²SCAN+rVV10, the best at each charge that the defect held. A relaxation stops, often at its first step in the second functional, once it is predicted to gain under 4 meV more in the first or 8 meV in the second, and that gain is counted. One that runs out of steps may have up to 50 meV left. The size correction (after Kumagai and Oba) uses a static permittivity of 9.9 to 10.2 by axis.", "The remaining notes are on the crystal's structure and ground state.", "r²SCAN+rVV10 puts Cu's and Ag's filled d levels too high, so such a compound's gap is typically 0.6 to 1.1 eV too narrow, and can close.", "With spin–orbit coupling a gap in r²SCAN+rVV10 is usually too narrow, so it needn't be nearer the real one than the gap without."], "caution": "Some of these results are doubtful; see the notes after them.", "structure": {"cell": {"a": 6.43, "c": 12.526}, "sites": [["Ag", "2a", 0, 0, 0], ["Cd", "4d", 0, 0.5, 0.25], ["Al", "2b", 0, 0, 0.5], ["Te", "8i", 0.2391, 0.2391, 0.3825]], "relaxed_in": "r²SCAN+rVV10", "starting_structure": "a calculated one, made by putting other elements into a structure from the Materials Project or the Crystallography Open Database and relaxing it with the learned potential PET-OMat"}, "values": {"host_band_gap_eV": 1.82, "stable_charges": [0, -1], "transition_levels": [{"charges": "0/-1", "above_valence_band_eV": 0.14, "below_conduction_band_eV": 1.69, "kind": "probably a shallow acceptor"}], "formation_energy_with_fermi_level_at_valence_band_top_eV": {"0": 0.99, "-1": 1.13}, "formation_energy_with_fermi_level_in_mid_gap_eV": 0.21, "growth_for_these_energies": {"favours_the_defect": "most", "chemical_potentials_from_elements_at_0_K_eV": {"Cd": -1.03, "Al": -1.47}, "in_equilibrium_with": ["elemental Te", "solid CdTe from the Materials Project", "solid Ag₂Te from the Materials Project"]}, "opposite_growth": {"chemical_potentials_from_elements_at_0_K_eV": {"Cd": -0.7, "Al": -0.92}, "in_equilibrium_with": ["elemental Ag", "solid CdAl₂Te₄ from the Materials Project"], "adds_to_formation_energy_eV": 0.22}, "unpaired_electrons": {"0": 1, "-1": 0}}, "ground_state": {"method": "r²SCAN+rVV10", "program": "our DFT code", "energy_above_hull_meV_per_atom": 1, "magnetic_order": "none"}, "notes_on_the_results": {"notes": ["Aligned by the mean electrostatic potential, HSE06's valence-band top lies 0.27 eV below r²SCAN+rVV10's, and its conduction-band bottom 0.15 eV above r²SCAN+rVV10's, whose gap is 1.40 eV with the supercell's settings. These values leave out spin–orbit coupling, which narrows the ground state's gap by 0.20 eV. Unless it is said below, a deep level stays put while those edges move, so its depth changes by that edge's shift.", "At a charge of 0 the hole has a wide orbital made of the band's own states, so that hole's energy is counted from the valence-band top, and moves with it from r²SCAN to HSE06.", "At a charge of −1, it has 4 Te at 2.80 Å, where Al had 4 Te at 2.63 Å. At a charge of 0, with one unpaired electron and 50% of the atoms' spin on six Te and two Ag, it has 4 Te at 2.78 to 2.82 Å, where Al had 4 Te at 2.63 Å.", "With the Fermi level at the valence-band top, the formation energy is 2.12 eV at a charge of +3, 1.51 eV at +2 and 1.14 eV at +1. By these runs those charges are never stable, and in a larger cell the defect may not keep them.", "With the Fermi level less than 0.70 eV below the conduction-band bottom its energy is below zero, so it would form until it had pushed the Fermi level back.", "The level (0/−1) is probably shallow, since nearly all of its depth is the correction for the cell's size. Only the nearest neighbours are listed, so longer bonds may be left out."]}, "run_times": {"this_property": ["Our DFT code, r²SCAN single point, 2 runs (8 atoms): 5 s (32 k-points) and 8 s (147 k-points) on 4 vCPUs.", "Our DFT code, r²SCAN single point with band energies, 3 runs (8 atoms): from 6 s (32 k-points, bands at 3 k-points) to 9 s (75 k-points, bands at 4 k-points) on 4 vCPUs, summing to 24 s.", "Our DFT code, HSE06 single point with band energies (8 atoms, 75 k-points, bands at 1 k-point): 62 s on 16 vCPUs (AMD EPYC).", "Our DFT code, r²SCAN DFPT Γ-point phonons, permittivity and Born charges with their ground state (8 atoms, 5×5×5 k-mesh, further k-points of its own for the field's response): 63 s on 16 vCPUs (AMD EPYC).", "pydefect, finite-size charge corrections, 14 runs: 2 to 3 s each on 4 vCPUs, summing to 37 s.", "Its runs, timed or not, include those on the perfect crystal, and any on an element, but not those behind its hull of competing phases."]}}